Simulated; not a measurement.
{"formula": "Bi5Se5S2", "space_group": "C2/m", "property": "optical response and colour of a metal", "method": {"name": "r²SCAN+rVV10", "program": "dft", "known_error": "In our tests on 21 metals, its reflectance near 633 nm missed the measured one by 4 percentage points in the median, but by 19 to 28 in copper, TiN and AuAl₂, and in an earlier test by 38 in VN."}, "notes": ["The spectrum is that of independent particles, without local fields or spin–orbit coupling. The free electrons' damping isn't calculated, but taken as 0.1 eV. The transitions between bands are smeared by 0.1 eV, and their lifetimes, which would smooth peaks and dips, are left out.", "A reflectance is a flat surface's at normal incidence, and the colour is that of its mirror reflection in daylight. They and ε are means over polarisations. The film is free-standing and has that mean ε, and the sunlight is AM1.5G. The sphere is far smaller than the wavelength, and a value for a range is a mean over photon energy.", "The lowest plasmon is taken as the first energy at which ε₁ rises through zero with an ε₂ under 2, or under 5 if that zero is sharp. The strongest peak of energy loss can lie far higher."], "structure": {"cell": {"a": 13.542, "b": 4.266, "c": 12.147, "beta": 106.92}, "sites": [["Bi", "2a", 0, 0, 0], ["Bi", "4i", 0.12, 0, 0.4311], ["Bi", "4i", 0.3255, 0, 0.1794], ["Se", "2d", 0, 0.5, 0.5], ["Se", "4i", 0.2697, 0, 0.65], ["Se", "4i", 0.3407, 0, 0.9518], ["S", "4i", 0.0425, 0, 0.7879]], "relaxed_in": "r²SCAN+rVV10", "starting_structure": "a calculated one from the Alexandria database"}, "values": {"unscreened_plasma_energy_of_free_electrons_eV": 2.8, "least_unscreened_plasma_energy_over_polarisations_eV": 1.21, "polarisation_of_plasmon_and_onset": "in the direction in which the crystal conducts best", "lowest_plasmon_eV": 1.23, "interband_onset_eV": null, "width_of_clear_window_above_plasmon_eV": 0.0, "reflectance_percent": {"450 nm": 55, "550 nm": 49, "633 nm": 46, "650 nm": 45}, "permittivity_at_633_nm": {"ε1": 20, "ε2": 13}, "interband_ε2": {"0.5 eV": 17, "0.75 eV": 14, "1 eV": 6.4, "1.25 eV": 2.8, "1.5 eV": 3.2, "2 eV": 14, "3 eV": 24, "5 eV": 6.4}, "colour_CIELAB": {"L*": 76, "a*": -2, "b*": -6, "C*": 6}, "sunlight_absorbed_by_an_opaque_piece_percent": 55, "daylight_through_a_10_nm_film_percent": 20, "width_of_hyperbolic_range_eV": 0.16, "absorption_of_a_small_sphere_in_water_um2_per_um3": {"400 to 700 nm": 6.9, "700 to 1350 nm": 3.8}, "mean_interband_ε2_from_800_to_2500_nm": 7.9}, "ground_state": {"method": "r²SCAN+rVV10", "program": "dft", "energy_above_hull_meV_per_atom": 62, "magnetic_order": "none"}, "notes_on_the_results": {"notes": ["The free electrons' plasma energy is 2.80 eV (3.8 along b, 2.7 along a and 1.2 perpendicular to the ab plane). The plasmon is given for light polarised in the direction in which the crystal conducts best. With the transitions between bands, the lowest plasmon lies at 1.23 eV, where that polarisation's ε₁ rises through zero and ε₂, with the free electrons' part, is 4.3. With such a loss a zero counts only if its width is under a fifth of its energy, and this one's width is 0.17 eV, which depends on the assumed damping.", "Up to 8 eV, the mean ε₂ of the transitions between bands has a local peak of 26 at 2.6 eV. For light polarised in the direction in which the crystal conducts best, the ε₂ of the transitions between bands is already over 1 at 0.3 eV, the lowest energy that is looked at, so no onset is given. It is over 1 at the plasmon, so no clear window, in which it would stay under 1, opens there.", "At 633 nm, depending on the polarisation, the reflectance runs from 40 to 49%, a contrast of 9 points.", "Between 0.5 and 5 eV, a small sphere of it in water absorbs with its most prominent peak at 1.18 eV, where its cross-section for each volume is 9.1 μm² per μm³ and ε is −2.4 + 5.2i for the polarisation that absorbs most. By 5 eV that cross-section has risen further, to 88. The sphere's plasmon needs ε₁ near −3.5 and a small ε₂.", "From 0.88 eV to 1.04 eV the crystal is hyperbolic: ε₁ is negative for one polarisation and positive for another, and in both larger in size than ε₂. The loss matters least at 0.96 eV, where ε is −14 + 13i along b and 12 + 4.3i perpendicular to the ab plane. Its lower end is set by the negative ε₁, and just beyond it ε is −19 + 20i along b. Its upper end is set by the negative ε₁, and just beyond it ε is −9.1 + 9.1i along b."]}, "run_times": {"this_property": ["r²SCAN+rVV10 single point with independent-particle optics (12 atoms, 180 k-points, 92 empty bands): 34 min on 16 vCPUs (AMD EPYC)."]}}